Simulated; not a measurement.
{"formula": "C12H14CoF2N2O8", "space_group": "C2/m", "property": "magnetic ordering temperature, exchange couplings and magnons", "method": {"name": "r²SCAN+rVV10 fit to collinear orders' energies, with a classical Monte Carlo", "program": "The DFT code and UppASD 6.0.2", "known_error": "On insulators in our tests, it came within a quarter of the measured ordering temperature for 8 of 17, and was mostly too high."}, "notes": ["These values belong to the calculated collinear order, which may well not be the real one, and another order would have others.", "The couplings are from the energies of collinear orders, with the relaxed crystal held. 10 runs were made, in cells of up to 78 atoms. The k-meshes have 15 to 25 points.", "The model leaves out anisotropy, which can hold a collinear order against a small gain.", "The Curie–Weiss temperature is much rougher than an ordering temperature, and can have the wrong sign where couplings compete.", "A coupling's neighbours are the number of such pairs that an atom of its first site has, on average.", "With the same couplings, quantum spins S would have mean-field and Curie–Weiss temperatures (S + 1)/S times as large as these classical ones.", "The remaining notes are on the crystal's structure and ground state.", "Without a U, the gap in r²SCAN+rVV10 of a compound with moments on an open d shell can be several times too narrow.", "r²SCAN+rVV10 can choose the wrong magnetic order, or give one to a crystal that really has none."], "caution": "Some of these results are doubtful; see the notes after them.", "values": {"curie_temperature_K": null, "mean_field_temperature_K": null, "curie_weiss_temperature_K": -1.1, "model_keeps_the_order": false, "magnon_bandwidth_meV": null, "mean_spins_with_what_they_induce_μB": {"Co": 3.0}, "chief_couplings": [{"pair": "Co–Co", "distance_Å": 6.54, "neighbours": 2, "J_meV": -0.04}, {"pair": "Co–Co", "distance_Å": 8.36, "neighbours": 2, "J_meV": -0.01}, {"pair": "Co–Co", "distance_Å": 8.82, "neighbours": 4, "J_meV": -0.05}]}, "structure": {"cell": {"a": 14.632, "b": 6.542, "c": 8.364, "beta": 117.4}, "sites": [["N", "4i", 0.1392, 0, 0.2408], ["H", "4i", 0.0679, 0, 0.405], ["H", "4i", 0.2275, 0, 0.1028], ["H", "4i", 0.3992, 0, 0.6801], ["H", "8j", 0.0881, 0.1712, 0.8245], ["H", "8j", 0.1026, 0.3244, 0.9787], ["Co", "2a", 0, 0, 0], ["C", "4i", 0.1411, 0, 0.4019], ["C", "4i", 0.2288, 0, 0.2338], ["C", "4i", 0.2259, 0, 0.7376], ["C", "4i", 0.2323, 0, 0.5633], ["C", "4i", 0.3215, 0, 0.3893], ["C", "4i", 0.3261, 0, 0.5584], ["O", "4i", 0.1365, 0, 0.7243], ["O", "4i", 0.3082, 0, 0.8832], ["O", "8j", 0.0534, 0.2291, 0.8907], ["F", "4i", 0.4074, 0, 0.3711]], "relaxed_in": "r²SCAN+rVV10", "starting_structure": "a measured one from the Crystallography Open Database"}, "ground_state": {"method": "r²SCAN+rVV10", "program": "dft", "energy_above_hull_meV_per_atom": 201, "magnetic_order": "ferromagnetic", "kind_of_order_is_decided_in_this_method": false}, "notes_on_the_results": {"notes": ["They are fitted to E = −Σ J e·e over pairs of unit vectors, so a positive J favours parallel spins. There are 4 couplings, out to 8.8 Å, which take in those of longer bonds. Of the couplings, 1 is too small to tell from none, and taken as none. The fit misses the energies by 0.00 meV per spin, where those energies span 0.20 meV per spin. One of the orders lies 0.20 meV per spin below the calculated order.", "All of one atom's couplings add up to: Co −0.28 meV.", "Cooled in UppASD, the model ends in a spiral with a period of about 12 Å, 0.21 meV per spin below this order. In that state the Co–Co pairs at 6.54 Å that are parallel in this order have a mean cosine of −0.35, and the Co–Co pairs at 8.82 Å that are parallel in this order have a mean cosine of −0.57.", "In a classical Monte Carlo (UppASD) the cooled state orders at 0.26 K, against 0.56 K in mean field. Since that state isn't the collinear order that was calculated, neither of its temperatures is given as a value. The order's stiffness depends on distant couplings, which stand in for all longer ones, so the Monte Carlo's figure is rough.", "The remaining notes are on the crystal's structure and ground state.", "Its volume ends 6% smaller than in the measured structure from which it began. The calculation leaves out thermal and zero-point expansion.", "The magnetic order is undecided, since the lowest states are too close to rank with confidence."]}, "run_times": {"this_property": ["r²SCAN+rVV10 single point, 10 runs (78 atoms, spin-polarised): from 14 s (25 k-points) to 24 s (18 k-points) on 16 vCPUs (AMD EPYC), summing to 2.9 min.", "UppASD, classical Heisenberg Monte Carlo temperature scan with the model's ground state (1 spin and 4 couplings per cell, supercells of some thousands of spins): 48 s on 16 vCPUs (AMD EPYC).", "Together these used 59 vCPU-minutes."]}}